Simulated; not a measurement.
{"formula": "Fe4(PO4)3", "space_group": "C2/c", "property": "band gap", "method": {"name": "HSE06, without phonons or spin–orbit coupling", "program": "dft", "known_error": "In our tests on 44 magnetic insulators of 3d metals, HSE06 missed the measured gap, mostly an edge of absorption, by 0.7 eV on average, and was usually too wide."}, "notes": ["Whether the gap is direct is judged in the zone of the magnetic cell, which is twice as large as the crystal's primitive cell and folds its bands.", "HSE06 can hold up moments and open a false gap in a compound that is really a metal, as many with one d electron or a mixed valence are.", "The remaining notes are on the crystal's structure and ground state.", "r²SCAN+U can choose the wrong magnetic order, or give one to a crystal that really has none."], "caution": "Some of these results are doubtful; see the notes after them.", "structure": {"cell": {"a": 12.143, "b": 12.539, "c": 6.526, "beta": 114.83}, "sites": [["Fe", "4e", 0, 0.0039, 0.25], ["Fe", "4e", 0, 0.2593, 0.25], ["Fe", "8f", 0.2165, 0.3434, 0.1176], ["P", "4e", 0, 0.7872, 0.25], ["P", "8f", 0.2386, 0.3887, 0.6258], ["O", "8f", 0.0435, 0.2811, 0.9633], ["O", "8f", 0.0984, 0.1318, 0.7539], ["O", "8f", 0.1238, 0.1142, 0.3242], ["O", "8f", 0.1661, 0.3368, 0.3927], ["O", "8f", 0.1983, 0.5015, 0.6336], ["O", "8f", 0.2228, 0.3186, 0.8076]], "relaxed_in": "r²SCAN+U (U = 2.5 eV on Fe)", "starting_structure": "a calculated one from the Materials Project"}, "values": {"band_gap_eV": 0.92, "gap_type": "indirect, but nearly direct", "least_direct_gap_eV": 0.94, "sizes_of_the_largest_moments_within_atomic_spheres_μB": {"Fe": 3.79}}, "ground_state": {"method": "r²SCAN+U", "program": "dft", "energy_above_hull_meV_per_atom": 19, "band_gap_eV": 0.42, "magnetic_order": "antiferromagnetic"}, "notes_on_the_results": {"notes": ["HSE06's state is the lower of two that were found with the d or f orbitals filled differently, by 4 meV per atom."]}, "run_times": {"this_property": ["HSE06 single point with band energies, 2 runs (76 atoms, 4 k-points, bands at 6 k-points, spin-polarised): 2.7 to 3.0 min each on 32 vCPUs (Intel Xeon).", "PBEsol+U single point, 2 runs (76 atoms, 4 k-points, spin-polarised): 29 to 30 s each on 4 vCPUs (Intel Xeon).", "PBEsol+U search for the lowest filling of the orbitals (76 atoms, 4 k-points, spin-polarised, light settings): 2.7 min on 16 vCPUs (AMD EPYC).", "Together these used 3.8 vCPU-hours."]}}